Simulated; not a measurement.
{"formula": "TbN", "space_group": "Fm-3m", "property": "relaxed structure and ground state", "method": {"name": "LAK", "program": "VASP 6.6.1", "in_general": "The crystal is relaxed with density functional theory in VASP, a plane-wave PAW code, using LAK, a meta-GGA functional, with spin. DFT starts from a learned potential's guess (PET-MAD or PET-OMat) where that lies near the starting structure, and from the starting structure too where the guess goes far. A few collinear magnetic orders are tried wherever a moment survives, and the relaxation keeps the starting symmetry unless such an order lowers it. All this is at 0 K, for perfectly ordered crystals, without zero-point energy, spin–orbit coupling, a Hubbard U or long-range dispersion forces. VASP gives the energies, forces and stresses, and our own optimiser moves the atoms and the cell, with the stress corrected for the finite cutoff.", "caveats": ["Holding 4f in the core can leave false steps in formation energy against La and Lu, which keep it in the valence. We haven't measured them in LAK. A frozen 4f shell overstates the lanthanides' contraction. In our r²SCAN tests against measured cells, insulators' volumes were typically 2% too large with Pr or Nd and 1 to 2% too small with Dy to Tm, against 0.5% too large with Y, La or Lu.", "Our PAW files hold the 4f electrons of Tb in the core, as those of a trivalent ion, so its 4f moments and levels are left out unless a method treats that shell by name."]}, "notes": ["Tb is calculated as trivalent, with its 4f electrons held in the core, so their moment and levels are left out.", "Holding 4f in the core can leave false steps in formation energy against La and Lu, which keep it in the valence. We haven't measured them in LAK. A frozen 4f shell overstates the lanthanides' contraction. In our r²SCAN tests against measured cells, insulators' volumes were typically 2% too large with Pr or Nd and 1 to 2% too small with Dy to Tm, against 0.5% too large with Y, La or Lu."], "values": {"volume_Å3_per_atom": 15.32, "density_g_per_cm3": 9.37, "formation_energy_eV_per_atom": -1.783, "band_gap_eV": 0.59, "least_direct_gap_eV": 0.92, "magnetic_order_without_4f_moments": "none"}, "structure": {"cell": {"a": 4.967}, "sites": [["Tb", "4a", 0, 0, 0], ["N", "4b", 0.5, 0.5, 0.5]], "relaxed_in": "LAK", "starting_structure": "a measured one from the Crystallography Open Database", "before_relaxation": {"space_group": "Fm-3m", "cell": {"a": 4.933}, "sites": [["Tb", "4a", 0, 0, 0], ["N", "4b", 0.5, 0.5, 0.5]]}}, "measured": ["Measured at an unlisted temperature: a = 4.933 Å (Wyckoff, Crystal Structures, volume 1, 1963; COD 9008735). The relaxed volume is 2.1% larger."], "notes_on_the_results": {"notes": ["Relaxed TbN: space group Fm-3m, 2 atoms in the primitive cell, 15.32 Å³ per atom, 9.37 g/cm³", "Neighbours: Tb has 6 N at 2.48 Å and 12 Tb at 3.51 Å [TbN₆ octahedron]. N has 6 Tb at 2.48 Å.", "Formation energy: −1.783 eV per atom, from hcp Tb (space group P6_3/mmc, with weak ferromagnetic 5d moments in LAK) and N₂ molecules.", "Magnetism: no moments survive from a start with parallel spins. Tb's 4f moment is left out, since its 4f electrons are held in the core.", "Band gap (LAK): 0.59 eV, indirect, from Γ to X. The least direct gap is 0.92 eV, at X."]}, "run_times": {"this_calculation": ["VASP, LAK single point, 3 runs (2 atoms): from 28 s (9×9×9 k-mesh) to 33 s (12×12×12 k-mesh) on 4 vCPUs (AMD EPYC), summing to 94 s.", "The learned potential PET-OMat, finite-difference Hessian to precondition DFT's relaxation (2 atoms): 9 s on 4 vCPUs (Intel Xeon).", "VASP, LAK relaxation (2 atoms, 7×7×7 k-mesh, 3 steps): 61 s on 4 vCPUs (AMD EPYC).", "VASP, LAK single point with band energies (2 atoms, 9×9×9 k-mesh, bands at 145 k-points): 77 s on 4 vCPUs (AMD EPYC).", "Together these used 16 vCPU-minutes."]}}